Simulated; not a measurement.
{"film": "amorphous In–Ga–Zn oxide (In:Ga:Zn = 2:1:3)", "defect": "one H in an oxygen vacancy", "method": "Plane-wave PAW DFT in VASP 6.6.1, with the potentials In_d, Ga_d_GW, Zn, O and H, at 450 eV, in a periodic amorphous cell of about 72 metal atoms, made self-consistent at the one k-point (¼, ¼, ¼). Each run begins with a rough one in PBEsol, which in a charged cell gives a BRMIX warning, as it starts from neutral atoms. Every run is a single point at a structure that r²SCAN relaxed in our DFT code, in a cell that a learned potential had quenched. A defect's structure is a minimum from a search about one site. It needn't be the lowest there, nor its charge the stable one. The cell has one defect for about 100 O, and a uniform background cancels any charge. Its O are matched to the perfect film's by the least movement, which also names any vacant site, and a distance from the defect is from the nearest of that site and its H. r²SCAN and LAK are meta-GGAs, and HSE06 is a screened hybrid. A shift is a core electron's binding energy, as XPS sees it, less its element's mean in the perfect cell. An initial-state shift has no hole, and is that of the depth of r²SCAN's 1s level, for the metals too. A shift with the hole comes from the cost in total energy of taking an electron from one atom's O 1s, In 3d, Ga 2p or Zn 2p shell and out of the cell, while the valence electrons relax, without spin, and the atoms and the other core electrons are held. That cost less the 1s level's depth is set against its mean over eight O, or two atoms of that metal, drawn at random from the perfect cell, and the difference is added to the initial-state shift. A defect's cell is aligned with the perfect one on the levels of the half of the atoms that lie furthest from the defect. The atoms described are any hydroxyl's O, the nearest metal to any H on metal and, where electrons are trapped, the nearby metal or pair of metals whose spheres gain most s electrons in r²SCAN. Beside an H, those must also match the metals that hold the electrons in our DFT code. If that leaves no O or no metal, the most changed one is added, which is that within 4 Å whose 1s level the defect moves most, up or down. In, Ga and Zn count as bonded to O within 2.65, 2.35 and 2.5 Å, and to H within 2.45, 2.2 and 2.25, and H to O within 1.3.", "film's_making": "The film is modelled by 7 cubic, periodic and stoichiometric cells of 162 atoms, with no surface and no hydrogen of their own. A learned potential cooled each from a melt, at 10 K/ps from 1,900 to 700 K, at no pressure. 3 more of this film's cells were dropped for beginning to crystallise. r²SCAN relaxed the cells to zero pressure, though a cube keeps a shear stress of about 1 GPa, and aged them: it put a vacancy (neutral, and +2) or a proton at each O, or a hydride beside each metal atom, relaxed, undid that and relaxed again, and kept any form that was over 0.04 eV lower with no O–O or metal–metal bond. A wider search can still find lower ones. A sputtered or ALD film isn't made so, and its structure may differ.", "known_errors": "An initial-state shift can have the wrong sign beside a defect: in our first 450 or so defects, r²SCAN's hole added 0.4 to 1.0 eV at a hydroxyl, and took 0.3 to 1.0 eV from a metal with trapped electrons, 0.2 ± 0.1 from a hydride's metal and 0.1 ± 0.2 from an O beside a vacancy. Beside a charged defect that was alone, with no free carriers, the shifts would be roughly 0.2 eV higher for each positive charge and lower for each negative one, which can be 100% of them, and that isn't added. The few drawn atoms leave the zero of the shifts with a hole unsure by about 0.04 eV, or 8% of a shift of 0.5 eV. In five defects' cells, a cutoff of 600 eV or four k-points moved r²SCAN's shifts by at most 0.01 eV, or 2% of their mean size. Between gases, such shifts were within about 5% of those of PySCF with all electrons, though each metal had only two or three gases. No larger cell was tried, and no second code has repeated a film.", "lab_check": "Against hydroxyls' measured O 1s shifts in eight crystalline hydroxides and oxyhydroxides, r²SCAN's were 14% (0.16 eV) off on average, mostly too small, which passes our bar of 25%. LAK's and HSE06's were 12% off. In amorphous InGaZnO₄, ZnGa₂O₄ and ZnAl₂O₄, seven separations of O 1s from a metal's line, less the same in that metal's own oxide, were 92% (0.23 eV) off in r²SCAN, which misses that bar, though the sources themselves scatter by 0.1 to 0.3 eV. The shifts of metal–metal bonds in GaSe and InSe had the right sign and were 33% too small, but are too few for a test. No shift at a vacancy or a hydride was checked.", "series": "XPS shifts: single H atoms in oxygen vacancies in amorphous In–Ga–Zn oxide (In:Ga:Zn = 2:1:3)", "cell": {"name": "cell 2, site 126, from a later search", "atoms_with_no_defect": "In24 Ga12 Zn36 O90", "side_Å": 12.63, "film's_density_g/cm³": 6.06}, "charge": "−1", "hydrogen_is": "H on metal", "metals_about_the_vacant_site_in_the_perfect_film": "In2Zn2", "atoms_within_4_Å_of_the_defect_or_described_below,_by_their_numbers_in_this_cell,_xyz_in_Å": "the vacant site: -0.68 -1.62 0.24; H 161: 0.00 0.00 0.00; Zn 65: -1.56 -2.49 1.36; In 19: -1.68 0.48 -0.39; In 8: 0.27 -2.98 -0.43; Zn 36: 0.59 -0.75 1.57; O 151: -2.56 -0.75 1.31; Ga 31: 1.00 1.68 -1.55; O 100: 2.25 -0.91 0.66; O 143: -0.35 0.66 2.40; O 114: -0.59 1.07 -2.20; O 81: -0.10 -2.24 2.74; O 133: 0.83 2.79 -0.11; O 87: 2.68 0.87 -1.10; O 101: -2.65 -0.63 -1.88; O 77: -0.81 -2.09 -3.04; O 105: 1.81 -2.60 -1.78; Zn 38: 3.05 0.85 1.17; O 140: -2.30 2.48 -0.07; Ga 26: 2.93 -1.08 -1.35; O 119: -2.40 -4.20 1.73; O 85: 1.92 -3.78 0.97; In 12: -2.60 -2.89 -2.40; Zn 52: -2.17 0.48 2.89; O 153: 0.09 -5.06 -0.82; O 147: -3.10 -4.24 -0.93; Zn 55: 1.06 -3.87 2.70; Zn 58: -0.79 3.72 0.59; Zn 57: -1.29 -5.48 0.64", "about_this_form": ["In r²SCAN this form's highest filled level lies over the conduction edge or within 0.3 eV of it, so in a larger cell the band may take its electrons.", "Its H is bonded as at charge +1, and metals nearby trap the two further electrons. Except in Ga-rich films with no In, such forms nearly always lie over their site's form at +1 in HSE06, even with the Fermi level at the conduction edge."], "atoms": [{"line": "O 1s of atom 143", "is": "the most changed O within 4 Å", "neighbours_(and_how_many_O_each_metal_has)": "Zn at 1.89 Å (3 O), Zn at 1.89 Å (4 O), In at 2.00 Å (5 O)", "from_the_defect_Å": 2.52, "in_the_perfect_film": "Zn at 1.96 Å (4 O), Zn at 1.98 Å (4 O), In at 2.08 Å (5 O), In at 2.51 Å (6 O)", "moved_from_there_Å": 0.39, "initial-state_shift_in_r²SCAN_eV": -0.61, "of_which_the_change_from_the_perfect_film_eV": -0.55, "shift_with_the_hole_eV": {"r²SCAN": -0.53, "LAK": -0.56, "HSE06": -0.57}}, {"line": "In 3d of atom 19", "is": "the nearest metal to an H on metal", "neighbours": "O at 2.10, 2.12, 2.20 and 2.28 Å; H at 1.79 Å; nearest metal Ga at 3.15 Å", "from_the_defect_Å": 1.79, "in_the_perfect_film": "O at 2.12, 2.18, 2.18, 2.19, 2.21 and 2.51 Å; nearest metal Zn at 3.12 Å", "moved_from_there_Å": 0.33, "initial-state_shift_in_r²SCAN_eV": 0.1, "of_which_the_change_from_the_perfect_film_eV": 0.03, "shift_with_the_hole_eV": {"r²SCAN": -0.1, "LAK": -0.14, "HSE06": -0.13}}, {"line": "In 3d of atom 8", "is": "a metal with a share of the trapped electrons", "neighbours": "O at 2.08, 2.12 and 2.31 Å; nearest metal Zn at 2.61 Å", "from_the_defect_Å": 1.79, "in_the_perfect_film": "O at 2.01, 2.03, 2.08, 2.29 and 2.32 Å; nearest metal Zn at 3.03 Å", "moved_from_there_Å": 0.46, "s_electrons_gained_in_r²SCAN": 0.21, "initial-state_shift_in_r²SCAN_eV": -0.11, "of_which_the_change_from_the_perfect_film_eV": 0.12, "shift_with_the_hole_eV": {"r²SCAN": -0.65, "LAK": -0.7, "HSE06": -0.73}}], "other_atoms_within_4_Å": {"columns": "the atom (and its neighbours), its distance from the defect in Å, its initial-state shift in r²SCAN, and the change in that from the perfect film, in eV", "rows": ["Zn 65 (3 O, was 4 O) 1.67 0.65 0.52", "Zn 36 (3 O and 1 H, was 4 O) 1.84 0.48 0.54", "O 151 (In2Zn2) 2.33 0.20 0.24", "Ga 31 (4 O) 2.49 0.10 0.20", "O 100 (InGaZn2) 2.52 -0.34 0.19", "O 114 (In2GaZn, was In2Ga) 2.52 -0.49 -0.20", "O 81 (InZn3) 2.65 0.16 0.02", "O 133 (Ga2Zn) 2.91 0.09 0.03", "O 87 (Ga2Zn2) 3.03 0.54 0.10", "O 101 (In4) 3.06 -0.01 -0.07", "O 77 (In2Zn, was In3Zn) 3.31 -0.65 -0.47", "O 105 (In2GaZn) 3.35 -0.05 -0.09", "Zn 38 (5 O) 3.38 0.23 0.14", "O 140 (InZn3) 3.38 0.16 0.10", "Ga 26 (5 O) 3.40 0.18 0.14", "O 119 (InZn3) 3.44 -0.44 -0.18", "O 85 (In2Zn2) 3.46 -0.62 -0.15", "In 12 (5 O) 3.50 0.29 -0.02", "Zn 52 (4 O) 3.64 -0.07 -0.13", "O 153 (In2Zn2) 3.68 -0.43 -0.32", "O 147 (In2Zn) 3.75 -0.25 -0.08", "Zn 55 (4 O, was 5 O) 3.76 -0.21 -0.05", "Zn 58 (4 O) 3.84 -0.28 0.03", "Zn 57 (4 O) 3.94 -0.34 -0.03"]}, "initial-state_shifts_in_r²SCAN_of_the_cell's_89_O": {"mean_change_from_the_perfect_film_of_the_15_within_4_Å_eV": -0.1, "greatest_eV": {"here": 0.77, "at_the_same_sites_in_the_perfect_film": 0.79}, "number_over_+0.8_eV": {"here": 0, "at_the_same_sites_in_the_perfect_film": 0}}, "rough_addition_to_the_shifts_beside_the_defect_if_it_were_alone,_with_no_background_or_free_carriers,_as_a_point_charge_in_the_film's_calculated_static_permittivity_eV": -0.18, "mean_seconds_for_one_hole_on_16_vCPUs,_with_the_last_two_starting_from_r²SCAN's_orbitals": {"the start in PBEsol": 232, "r²SCAN": 386, "LAK": 455, "HSE06": 2384}, "run_times": ["r²SCAN ground state, with core levels and field gradients, in VASP, 2 runs (162 atoms): 772 to 1,687 s each on 16 vCPUs (AMD EPYC, Intel Xeon).", "single points with a core hole in r²SCAN, then LAK, then HSE06, in VASP, 3 runs (162 atoms): 2,892 to 3,878 s each on 16 vCPUs (AMD EPYC, Intel Xeon).", "LAK ground state, with core levels and field gradients, in VASP (162 atoms): 790 s on 16 vCPUs (AMD EPYC).", "HSE06 ground state, with core levels and field gradients, in VASP (162 atoms): 2,101 s on 16 vCPUs (AMD EPYC)."]}